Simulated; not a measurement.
{"film": "amorphous In–Ga–Zn oxide (In:Ga:Zn = 1:3:6)", "defect": "one H in an oxygen vacancy", "method": "Plane-wave PAW DFT in VASP 6.6.1, with the potentials In_d, Ga_d_GW, Zn, O and H, at 450 eV, in a periodic amorphous cell of about 72 metal atoms, made self-consistent at the one k-point (¼, ¼, ¼). Each run begins with a rough one in PBEsol, which in a charged cell gives a BRMIX warning, as it starts from neutral atoms. Every run is a single point at a structure that r²SCAN relaxed in our DFT code, in a cell that a learned potential had quenched. A defect's structure is a minimum from a search about one site. It needn't be the lowest there, nor its charge the stable one. The cell has one defect for about 100 O, and a uniform background cancels any charge. Its O are matched to the perfect film's by the least movement, which also names any vacant site, and a distance from the defect is from the nearest of that site and its H. r²SCAN and LAK are meta-GGAs, and HSE06 is a screened hybrid. A shift is a core electron's binding energy, as XPS sees it, less its element's mean in the perfect cell. An initial-state shift has no hole, and is that of the depth of r²SCAN's 1s level, for the metals too. A shift with the hole comes from the cost in total energy of taking an electron from one atom's O 1s, In 3d, Ga 2p or Zn 2p shell and out of the cell, while the valence electrons relax, without spin, and the atoms and the other core electrons are held. That cost less the 1s level's depth is set against its mean over eight O, or two atoms of that metal, drawn at random from the perfect cell, and the difference is added to the initial-state shift. A defect's cell is aligned with the perfect one on the levels of the half of the atoms that lie furthest from the defect. The atoms described are any hydroxyl's O, the nearest metal to any H on metal and, where electrons are trapped, the nearby metal or pair of metals whose spheres gain most s electrons in r²SCAN. Beside an H, those must also match the metals that hold the electrons in our DFT code. If that leaves no O or no metal, the most changed one is added, which is that within 4 Å whose 1s level the defect moves most, up or down. In, Ga and Zn count as bonded to O within 2.65, 2.35 and 2.5 Å, and to H within 2.45, 2.2 and 2.25, and H to O within 1.3.", "film's_making": "The film is modelled by 8 cubic, periodic and stoichiometric cells of 154 atoms, with no surface and no hydrogen of their own. A learned potential cooled each from a melt, at 10 K/ps from 1,900 to 700 K, at no pressure. r²SCAN relaxed the cells to zero pressure, though a cube keeps a shear stress of about 1 GPa, and aged them: it put a vacancy (neutral, and +2) or a proton at each O, or a hydride beside each metal atom, relaxed, undid that and relaxed again, and kept any form that was over 0.04 eV lower with no O–O or metal–metal bond. A wider search can still find lower ones. A sputtered or ALD film isn't made so, and its structure may differ.", "known_errors": "An initial-state shift can have the wrong sign beside a defect: in our first 450 or so defects, r²SCAN's hole added 0.4 to 1.0 eV at a hydroxyl, and took 0.3 to 1.0 eV from a metal with trapped electrons, 0.2 ± 0.1 from a hydride's metal and 0.1 ± 0.2 from an O beside a vacancy. Beside a charged defect that was alone, with no free carriers, the shifts would be roughly 0.2 eV higher for each positive charge and lower for each negative one, which can be 100% of them, and that isn't added. The few drawn atoms leave the zero of the shifts with a hole unsure by about 0.04 eV, or 8% of a shift of 0.5 eV. In five defects' cells, a cutoff of 600 eV or four k-points moved r²SCAN's shifts by at most 0.01 eV, or 2% of their mean size. Between gases, such shifts were within about 5% of those of PySCF with all electrons, though each metal had only two or three gases. No larger cell was tried, and no second code has repeated a film.", "lab_check": "Against hydroxyls' measured O 1s shifts in eight crystalline hydroxides and oxyhydroxides, r²SCAN's were 14% (0.16 eV) off on average, mostly too small, which passes our bar of 25%. LAK's and HSE06's were 12% off. In amorphous InGaZnO₄, ZnGa₂O₄ and ZnAl₂O₄, seven separations of O 1s from a metal's line, less the same in that metal's own oxide, were 92% (0.23 eV) off in r²SCAN, which misses that bar, though the sources themselves scatter by 0.1 to 0.3 eV. The shifts of metal–metal bonds in GaSe and InSe had the right sign and were 33% too small, but are too few for a test. No shift at a vacancy or a hydride was checked.", "series": "XPS shifts: single H atoms in oxygen vacancies in amorphous In–Ga–Zn oxide (In:Ga:Zn = 1:3:6)", "cell": {"name": "cell 5, site 100", "atoms_with_no_defect": "In7 Ga21 Zn42 O84", "side_Å": 12.36, "film's_density_g/cm³": 5.44}, "charge": "−1", "hydrogen_is": "H on metal", "metals_about_the_vacant_site_in_the_perfect_film": "GaZn3", "atoms_within_4_Å_of_the_defect_or_described_below,_by_their_numbers_in_this_cell,_xyz_in_Å": "the vacant site: -2.14 -1.08 2.87; H 153: 0.00 0.00 0.00; Ga 21: -1.58 -2.21 2.76; Ga 27: 1.26 0.24 -0.96; Ga 10: -3.75 -1.34 2.29; O 130: -0.50 -0.78 2.13; Zn 32: -0.08 -1.81 0.32; Zn 49: -0.85 0.74 3.40; O 80: 1.14 2.21 -0.12; O 78: 1.82 -1.64 -0.51; O 88: -0.85 -2.79 4.40; O 139: 0.42 0.35 -2.60; O 136: -1.90 1.85 -0.72; O 113: -2.51 1.69 2.46; O 90: -0.98 -2.34 -1.30; O 77: -4.83 0.06 2.95; O 127: -3.70 -0.77 0.41; O 124: -0.92 -3.31 1.37; O 144: -3.63 -1.01 5.44; Ga 18: -0.59 3.01 -0.37; Ga 16: 1.71 2.07 1.65; O 95: 2.42 0.42 2.06; Zn 57: 1.35 -1.23 2.72; O 84: 0.71 -0.34 4.40; Zn 59: -3.11 1.20 0.66; O 141: -5.05 -2.69 2.28; O 149: 3.16 0.53 -1.14; O 151: -1.42 1.23 5.29; Zn 34: -2.80 -1.68 -1.09; Ga 13: -2.23 -0.15 -6.07; Zn 31: -0.63 -1.38 -3.23; Ga 17: -4.88 0.22 4.80; Ga 25: 0.21 -1.74 5.52; O 146: -2.38 -0.61 -2.67; Zn 43: -2.34 1.29 -2.53; O 116: 0.25 2.41 2.83", "about_this_form": ["Its H is bonded as at charge +1, and metals nearby trap the two further electrons. Except in Ga-rich films with no In, such forms nearly always lie over their site's form at +1 in HSE06, even with the Fermi level at the conduction edge."], "atoms": [{"line": "O 1s of atom 84", "is": "the most changed O within 4 Å", "neighbours_(and_how_many_O_each_metal_has)": "Ga at 1.86 Å (4 O), Zn at 1.91 Å (4 O), Zn at 2.00 Å (4 O), Zn at 2.14 Å (5 O)", "from_the_defect_Å": 3.31, "in_the_perfect_film": "Ga at 1.90 Å (4 O), Zn at 2.01 Å (4 O), Zn at 2.01 Å (4 O), Zn at 2.09 Å (5 O)", "moved_from_there_Å": 0.35, "initial-state_shift_in_r²SCAN_eV": -0.09, "of_which_the_change_from_the_perfect_film_eV": -0.48, "shift_with_the_hole_eV": {"r²SCAN": 0.0, "LAK": -0.03, "HSE06": -0.02}}, {"line": "Ga 2p of atom 27", "is": "the nearest metal to an H on metal", "neighbours": "O at 1.85, 1.93, 2.02 and 2.14 Å; H at 1.60 Å; nearest metal Zn at 2.77 Å", "from_the_defect_Å": 1.6, "in_the_perfect_film": "O at 1.85, 1.94, 1.97, 2.01 and 2.05 Å; nearest metal Zn at 2.88 Å", "moved_from_there_Å": 0.25, "initial-state_shift_in_r²SCAN_eV": 0.26, "of_which_the_change_from_the_perfect_film_eV": 0.12, "shift_with_the_hole_eV": {"r²SCAN": 0.09, "LAK": 0.12, "HSE06": 0.08}}, {"line": "Ga 2p of atom 10", "is": "a metal with a share of the trapped electrons", "neighbours": "O at 1.88, 1.89 and 1.96 Å; nearest metal Ga at 2.39 Å", "from_the_defect_Å": 1.73, "in_the_perfect_film": "O at 1.82, 1.86, 1.87 and 1.88 Å; nearest metal Zn at 2.98 Å", "moved_from_there_Å": 0.49, "s_electrons_gained_in_r²SCAN": 0.11, "initial-state_shift_in_r²SCAN_eV": 0.19, "of_which_the_change_from_the_perfect_film_eV": -0.07, "shift_with_the_hole_eV": {"r²SCAN": -0.13, "LAK": -0.16, "HSE06": -0.18}}, {"line": "Ga 2p of atom 21", "is": "a metal with a share of the trapped electrons", "neighbours": "O at 1.88, 1.90 and 1.90 Å; nearest metal Ga at 2.39 Å", "from_the_defect_Å": 1.27, "in_the_perfect_film": "O at 1.83, 1.84, 1.85 and 1.89 Å; nearest metal Ga at 2.96 Å", "moved_from_there_Å": 0.68, "s_electrons_gained_in_r²SCAN": 0.1, "initial-state_shift_in_r²SCAN_eV": -0.1, "of_which_the_change_from_the_perfect_film_eV": -0.14, "shift_with_the_hole_eV": {"r²SCAN": -0.44, "LAK": -0.49, "HSE06": -0.5}}], "other_atoms_within_4_Å": {"columns": "the atom (and its neighbours), its distance from the defect in Å, its initial-state shift in r²SCAN, and the change in that from the perfect film, in eV", "rows": ["O 130 (GaZn3) 1.82 -0.33 -0.13", "Zn 32 (4 O and 1 H, was 4 O) 1.84 0.18 0.14", "Zn 49 (5 O) 2.29 0.04 -0.13", "O 80 (Ga3Zn) 2.49 0.93 0.05", "O 78 (InGaZn2) 2.50 0.16 0.01", "O 88 (Ga2Zn) 2.64 0.03 0.14", "O 139 (Ga2Zn) 2.65 -0.04 0.10", "O 136 (GaZn2, was GaZn3) 2.75 0.18 -0.16", "O 113 (Zn4) 2.82 0.02 -0.25", "O 90 (InZn3) 2.85 -0.47 0.11", "O 77 (Ga2Zn, was Ga2Zn2) 2.92 0.14 -0.34", "O 127 (GaZn3) 2.93 0.74 0.08", "O 124 (Ga2Zn) 2.96 -0.39 -0.30", "O 144 (Ga2Zn) 2.97 -0.24 -0.07", "Ga 18 (4 O) 3.09 0.32 0.12", "Ga 16 (4 O) 3.15 0.59 0.17", "O 95 (Ga2Zn) 3.21 0.69 0.15", "Zn 57 (4 O) 3.27 0.36 -0.34", "Zn 59 (4 O) 3.32 0.15 -0.20", "O 141 (Ga2Zn) 3.38 0.40 -0.14", "O 149 (InGa2) 3.40 0.32 0.11", "O 151 (Ga2Zn) 3.42 0.21 0.03", "Zn 34 (4 O, was 5 O) 3.45 0.21 0.10", "Ga 13 (4 O) 3.54 -0.15 0.07", "Zn 31 (5 O) 3.57 -0.36 -0.03", "Ga 17 (4 O) 3.59 -0.24 -0.15", "Ga 25 (4 O) 3.61 0.11 0.04", "O 146 (Zn4) 3.63 -0.29 0.15", "Zn 43 (4 O, was 5 O) 3.68 0.46 0.27", "O 116 (Ga2Zn2) 3.73 0.64 0.15"]}, "initial-state_shifts_in_r²SCAN_of_the_cell's_83_O": {"mean_change_from_the_perfect_film_of_the_19_within_4_Å_eV": -0.04, "greatest_eV": {"here": 0.93, "at_the_same_sites_in_the_perfect_film": 1.12}, "number_over_+0.8_eV": {"here": 1, "at_the_same_sites_in_the_perfect_film": 2}}, "rough_addition_to_the_shifts_beside_the_defect_if_it_were_alone,_with_no_background_or_free_carriers,_as_a_point_charge_in_the_film's_calculated_static_permittivity_eV": -0.24, "mean_seconds_for_one_hole_on_16_vCPUs,_with_the_last_two_starting_from_r²SCAN's_orbitals": {"the start in PBEsol": 222, "r²SCAN": 298, "LAK": 384, "HSE06": 2572}, "run_times": ["r²SCAN ground state, with core levels and field gradients, in VASP, 2 runs (154 atoms): 549 to 572 s each on 16 vCPUs (AMD EPYC).", "single points with a core hole in r²SCAN, then LAK, then HSE06, in VASP, 4 runs (154 atoms): 2,839 to 4,145 s each on 16 vCPUs (AMD EPYC).", "LAK ground state, with core levels and field gradients, in VASP (154 atoms): 725 s on 16 vCPUs (AMD EPYC).", "HSE06 ground state, with core levels and field gradients, in VASP (154 atoms): 2,217 s on 16 vCPUs (AMD EPYC)."]}